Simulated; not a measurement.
{"formula": "Hf3Pd12Au", "space_group": "P4/mmm", "property": "relaxed structure and formation energy", "method": {"name": "r²SCAN", "program": "dft", "known_error": "On alloys and other crystals with few anions or none in our tests, it missed measured formation enthalpies by 0.05 eV per atom and volumes by 1.5% on average. Its competing phases and elements may have used any of our builds. Put on one zero, their energies agreed within 0.13 meV per atom in nine of ten, but about one magnetic run in fifty ended in another state."}, "notes": ["A learned potential took the relaxation's first steps, and DFT finished it. No distortion of lower symmetry was looked for, except any that an order of spins or orbitals brings, so the crystal may be unstable against one.", "The values with spin–orbit coupling rest on a further run, with no atom moved. All the others leave it out.", "The hull is built from a list of measured and predicted phases of these elements, in the same method. Most of those were relaxed by a learned potential and then loosely by DFT, which in a few left the potential's cell as it was.", "In our tests the cohesive energies of 22 transition metals missed by 0.4 eV per atom on average, and a compound carries its elements' errors in proportion.", "The states at the Fermi level are averaged over about 0.1 eV.", "A label such as Hf1 counts that element's sites, in the structure's order.", "The formation energy is relative to hcp Hf, fcc Pd (ferromagnetic in r²SCAN, unlike the real metal; the moments lower that metal by about 10 meV per Pd atom) and fcc Au.", "Our list of phases has no other structure of this formula, so none was compared."], "structure": {"cell": {"a": 3.973, "c": 15.973}, "sites": [["Hf", "1a", 0, 0, 0], ["Hf", "2g", 0, 0, 0.2535], ["Pd", "1c", 0.5, 0.5, 0], ["Pd", "1d", 0.5, 0.5, 0.5], ["Pd", "2h", 0.5, 0.5, 0.2473], ["Pd", "4i", 0, 0.5, 0.1237], ["Pd", "4i", 0, 0.5, 0.3707], ["Au", "1b", 0, 0, 0.5]], "relaxed_in": "r²SCAN", "before_relaxation": {"source": "a guess, made by putting other elements into another crystal's structure, and relaxing or resizing it with learned potentials", "space_group": "P4/mmm", "cell": {"a": 3.983, "c": 15.937}, "sites": [["Hf", "1a", 0, 0, 0], ["Hf", "2g", 0, 0, 0.2546], ["Pd", "1c", 0.5, 0.5, 0], ["Pd", "1d", 0.5, 0.5, 0.5], ["Pd", "2h", 0.5, 0.5, 0.2471], ["Pd", "4i", 0, 0.5, 0.1235], ["Pd", "4i", 0, 0.5, 0.3709], ["Au", "1b", 0, 0, 0.5]]}}, "values": {"formation_energy_eV_per_atom": -0.709, "energy_above_hull_meV_per_atom": 0, "cohesive_energy_eV_per_atom": 5.19, "band_gap_eV": 0.0, "states_at_fermi_level_per_eV_per_atom": 0.24, "unenhanced_sommerfeld_coefficient_mJ_per_K2_per_mol_of_atoms": 0.57, "density_g_per_cm3": 13.24, "volume_Å3_per_atom": 15.76, "magnetic_order": "none", "formation_energy_with_spin_orbit_eV_per_atom": -0.709, "band_gap_with_spin_orbit_eV": 0.0, "states_at_fermi_level_with_spin_orbit_per_eV_per_atom": 0.26, "dimensions_of_bonding": 3, "is_polar": false, "nearest_neighbours_Å": {"Hf–Pd": 2.73, "Pd–Pd": 2.8, "Pd–Au": 2.81}, "neighbours": {"Hf1 and Hf2": "12 Pd at 2.73 to 2.87 Å [cuboctahedron]", "Pd1, Pd3 and Pd4": "8 Pd at 2.80 to 2.81 Å and 4 Hf at 2.80 to 2.87 Å [cuboctahedron]", "Pd2": "4 Au at 2.81 Å and 8 Pd at 2.87 Å [cuboctahedron]", "Pd5": "2 Hf at 2.73 Å, 8 Pd (2 at 2.80, 4 at 2.81 and 2 at 2.87 Å) and 2 Au at 2.87 Å [cuboctahedron]", "Au": "12 Pd (4 at 2.81 and 8 at 2.87 Å) [cuboctahedron]"}, "shortest_distances_of_other_pairs_Å": {"Hf–Au": 3.94, "Hf–Hf": 3.97, "Au–Au": 3.97}, "lowest_mixture_of_other_formulas": [{"formula": "Hf4Pd15Au", "space_group": "P4/mmm", "share_of_atoms": 0.625, "formation_energy_eV_per_atom": -0.746, "structure_is_by_analogy": true}, {"formula": "Hf2Pd9Au", "space_group": "P4/mmm", "share_of_atoms": 0.375, "formation_energy_eV_per_atom": -0.647, "structure_is_from": "Alexandria"}], "energy_above_that_mixture_meV_per_atom": 0}, "notes_on_the_results": {"notes": ["The relaxed crystal is itself among the listed phases, one built by analogy with a form of Hf₃Pd₁₂Cd.", "No lower state came from starting with parallel or opposed spins."]}, "run_times": {"relaxation_and_ground_state": ["The learned potential PET-MAD, first guess at the structure, which DFT may not use (16 atoms): 15 s on 4 vCPUs (Intel Xeon).", "r²SCAN single point, 5 runs (16 atoms): from 20 s (243 k-points, light settings) to 27 s (256 k-points, light settings) on 4 vCPUs (Intel Xeon), summing to 1.9 min.", "r²SCAN single point, 7 runs: from 16 s (16 atoms, 243 k-points, spin-polarised, light settings) to 77 s (32 atoms, 128 k-points, spin-polarised, light settings) on 16 vCPUs (Intel Xeon), summing to 3.9 min.", "r²SCAN relaxation (16 atoms, 196 k-points, 5 steps): 22 s on 16 vCPUs (Intel Xeon).", "r²SCAN single point with band energies (16 atoms, 196 k-points, bands at 111 k-points): 42 s on 16 vCPUs (Intel Xeon).", "r²SCAN single point with density of states (16 atoms, 98 k-points, 784-point k-mesh for the density of states): 10 s on 16 vCPUs (AMD EPYC).", "r²SCAN+SOC single point with density of states (16 atoms, 98 k-points, 784-point k-mesh for the density of states): 36 s on 16 vCPUs (AMD EPYC).", "Together these used 1.7 vCPU-hours."]}}